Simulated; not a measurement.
{"material": "amorphous SiO₂/largely crystalline HfO₂ with an oxide layer of 75% Ti and 25% Hg", "family": "dipole layers between amorphous silica and largely crystalline hafnia", "design": {"dopant": "Ti", "codopant": "Hg", "share": 25}, "added_cations_1e14_per_cm2": {"Hg": 1.81, "Ti": 5.44}, "method": "Learned potentials made this structure. NEP89 quenched the two films, and PET-MAD relaxed them, and then, with every mass set to 25 u, melted the middle of the stack at 5000 K, held it at 3200 K for 4.5 ps, cooled it to 1400 K in 9 ps and then to 100 K, and relaxed it. r²SCAN at 500 eV (PAW, Γ point, dipole correction) then relaxed it for up to 12 steps, towards 0.12 eV/Å. Atoms tagged 0 stayed where the potentials put them, and those tagged 2 moved as one body. The undoped stacks' and crystalline oxides' values were calculated beforehand in the DFT code, with the same PAW files. A threshold shift is the vacuum step of a blank, which is the same stack with a layer of HfO₂, less this stack's.", "check_against_measurements": "This method missed its check: for six elements, differences between mean shifts were 0.32 V off, where 0.25 was allowed and predicting no change gives 0.44. That supports a large change's direction, and not its size. The other quantities are unchecked. No measured shift was compared for Hg. Measured with Ti alone, in other stacks: about +0.25 V for 1 nm of its oxide (Maeng et al., Applied Physics Letters 96, 082905, 2010).", "limits": "There is no silicon channel, gate metal or fixed charge, and the layer was put at the interface by hand. The potentials have no explicit long-range electrostatics. PET-MAD's energies favour large dipoles more than r²SCAN's do, so it probably exaggerates differences between layers. The slab's free faces can set its gap. The melt's height is fixed by an assumed volume for each oxide, which the added thickness mostly repeats.", "note": "This is one small glass. Its step scatters from glass to glass by 0.6 to 1.2 V, depending on the layer, so only the mean of many is a prediction. A state's shares are as the DFT code divides it among the atoms, and another division would give other shares.", "zero_of_the_shifts": "The blank only adds HfO₂ to HfO₂, which should shift nothing, yet its vacuum step lies 0.26 ± 0.05 V from that of the stack with no layer, for an unknown cause. So the zero of these shifts is unsure by about that much, and those from the blank were mostly more negative than the measured ones.", "threshold_shift_of_all_cells_V": {"mean": -0.39, "standard_error": 0.068, "cells": 112, "mean_from_the_stack_with_no_layer": -0.12}, "r2SCAN": {"vacuum_step_hafnia_less_silica_eV": -1.494, "slab_gap_eV": 3.167, "highest_filled_state_shares": {"Si": 0.0, "O": 0.95, "Hf": 0.04, "Ti": 0.0, "Hg": 0.0}, "lowest_empty_state_shares": {"Si": 0.01, "O": 0.32, "Hf": 0.01, "Ti": 0.41, "Hg": 0.25}, "threshold_shift_V": -0.2, "largest_force_left_eV_per_angstrom": 0.068, "dopants": {"Hg": {"effective_coordination_number": 2.79, "oxygen_bond_angstrom": 2.108, "share_of_its_oxygens_on_Si": 0.29, "share_of_its_oxygens_on_Hf": 0.57}, "Ti": {"effective_coordination_number": 4.01, "oxygen_bond_angstrom": 1.837, "share_of_its_oxygens_on_Si": 0.55, "share_of_its_oxygens_on_Hf": 0.25}}, "Si_O_Si_bridges": 41, "oxygens_on_one_Si": 14, "O_O_bonds": 0}, "structure_from_the_learned_potentials": {"cell_angstrom": [10.5, 10.5, 29.0], "elements": "Si O O O O O Si O O O O O Si Si O Si O O O Si O O O Si O Si Si Si O O Si Si O Si Si Si O O O Si Si O Si O O Si O O O O O Si O Si O O O O Si O Si O Si O O O O O O O O O O O O O O O Hf Hf O O O O O Hf Hf Hf Hf O O O O O O O Hf O Hf Hf O Hf O Hf Hf O O O O O Hf O O O O O O Hf O O O Hf O O Hf Hf O Hf O O Hf O Hf Hf O Hf O O O O O O Hf Hf Ti O Ti O O Hg Ti O O O O O Ti O O O O Ti Ti Hg O O", "tags": "1101111100111111100001001000011101100010000010000010101010100010111001111112221212212121112122112122222122211121121221121211111222122122111222111111111111111111111111", "positions_angstrom": [[0.279, 1.653, 11.667], [2.296, 5.216, 13.338], [5.498, 1.942, 7.763], [5.782, 7.741, 11.642], [0.152, 2.996, 12.594], [3.706, 7.722, 9.873], [2.514, 6.75, 9.415], [5.65, 5.791, 15.928], [8.62, 5.064, 6.663], [3.021, 6.167, 7.969], [4.084, 1.283, 12.653], [8.826, 4.769, 13.789], [4.917, 8.515, 10.526], [9.298, 3.917, 12.488], [4.589, 5.493, 12.113], [6.839, 1.865, 15.302], [7.135, 5.544, 11.323], [2.45, 4.68, 5.76], [6.457, 4.384, 7.992], [3.416, 8.642, 6.224], [3.221, 0.674, 7.403], [8.386, 5.918, 9.09], [1.993, 8.897, 7.02], [6.089, 3.212, 6.941], [2.173, 5.38, 16.115], [8.752, 9.887, 7.285], [2.376, 6.126, 6.454], [6.188, 8.374, 7.775], [5.011, 3.895, 5.937], [3.856, 1.605, 9.888], [3.056, 4.999, 11.92], [4.006, 10.168, 12.919], [9.232, 0.253, 5.986], [8.593, 5.973, 10.68], [2.279, 6.108, 14.692], [0.744, 7.982, 7.547], [3.233, 3.182, 7.756], [9.786, 8.64, 7.458], [1.126, 7.542, 9.082], [7.53, 5.58, 7.779], [8.826, 3.444, 6.564], [0.48, 1.343, 7.603], [0.002, 1.269, 6.044], [3.533, 9.895, 5.194], [2.334, 5.724, 10.654], [3.462, 3.5, 6.156], [7.404, 2.807, 6.093], [4.726, 8.61, 7.157], [8.807, 0.345, 8.604], [3.287, 2.171, 5.25], [7.282, 0.907, 14.078], [3.953, 1.818, 8.305], [1.015, 7.189, 14.544], [2.821, 0.724, 5.797], [3.123, 3.453, 11.561], [9.991, 2.781, 5.637], [9.618, 4.856, 11.209], [9.069, 2.975, 8.106], [5.995, 6.251, 12.176], [6.768, 6.92, 7.357], [9.789, 1.638, 8.664], [0.836, 6.633, 6.616], [3.254, 1.879, 11.382], [7.237, 9.408, 7.111], [4.949, 9.669, 14.145], [10.28, 1.935, 10.142], [1.802, 1.186, 11.504], [3.229, 7.18, 5.543], [1.272, 0.677, 5.283], [9.185, 7.376, 11.16], [8.085, 2.887, 12.114], [6.023, 8.747, 9.347], [8.22, 5.434, 16.366], [1.045, 5.593, 19.342], [9.072, 1.825, 20.132], [10.093, 5.362, 23.757], [2.036, 5.368, 23.796], [7.604, 3.62, 21.988], [2.55, 1.883, 18.55], [0.888, 0.112, 23.377], [3.705, 8.934, 20.036], [10.131, 3.612, 21.8], [2.037, 8.861, 23.796], [3.506, 7.131, 18.119], [4.838, 5.374, 23.738], [10.486, 0.174, 19.745], [3.469, 8.867, 22.262], [10.472, 3.65, 19.659], [2.639, 5.152, 18.106], [9.132, 7.036, 18.237], [4.839, 1.873, 23.74], [1.046, 8.801, 19.62], [10.13, 7.114, 21.8], [4.879, 7.119, 21.78], [1.116, 1.869, 20.021], [6.298, 1.865, 19.907], [8.721, 5.37, 22.284], [5.387, 1.344, 15.845], [8.721, 1.87, 22.284], [0.889, 7.114, 23.379], [7.606, 7.122, 21.989], [6.129, 0.122, 23.372], [4.838, 8.871, 23.736], [2.581, 9.011, 18.206], [0.89, 3.613, 23.379], [2.35, 0.114, 21.978], [4.878, 3.617, 21.783], [1.334, 0.286, 18.015], [9.064, 5.359, 20.191], [3.729, 5.318, 20.018], [6.131, 3.621, 23.371], [9.104, 3.629, 18.291], [6.701, 0.069, 18.173], [7.278, 5.372, 23.801], [3.773, 1.833, 20.138], [2.353, 3.617, 21.981], [10.094, 8.87, 23.756], [7.696, 8.772, 18.381], [6.618, 3.643, 18.157], [2.04, 1.863, 23.796], [3.056, 9.529, 16.083], [6.131, 7.121, 23.368], [6.225, 8.81, 19.92], [0.935, 8.437, 16.914], [5.061, 7.087, 19.627], [7.768, 5.324, 18.513], [8.706, 8.875, 16.464], [3.47, 1.866, 22.264], [7.281, 1.873, 23.806], [7.602, 0.123, 21.99], [5.207, 3.621, 19.663], [7.278, 8.873, 23.802], [3.469, 5.369, 22.264], [5.257, 0.091, 19.685], [2.35, 7.117, 21.977], [8.72, 8.872, 22.283], [8.972, 8.898, 20.098], [7.973, 1.844, 16.413], [9.274, 0.188, 18.152], [4.877, 0.12, 21.783], [10.098, 1.864, 23.753], [10.129, 0.11, 21.797], [10.345, 7.159, 19.758], [7.793, 1.924, 18.413], [5.308, 7.26, 15.153], [3.538, 7.154, 14.651], [8.002, 1.121, 12.447], [9.779, 0.556, 12.307], [0.394, 10.169, 15.033], [9.88, 6.669, 15.884], [4.835, 10.141, 16.027], [7.108, 0.242, 11.202], [3.969, 0.166, 18.044], [5.757, 8.625, 16.365], [6.264, 5.364, 19.98], [3.867, 3.508, 18.1], [1.745, 9.004, 14.859], [6.589, 3.393, 14.756], [2.528, 9.614, 13.35], [6.601, 7.049, 18.233], [1.37, 3.467, 18.113], [7.278, 5.009, 14.883], [10.187, 9.822, 16.688], [8.206, 9.074, 11.038], [6.492, 6.486, 13.726], [4.294, 9.699, 11.387]]}, "structure_after_r2SCAN": {"cell_angstrom": [10.5, 10.5, 29.0], "elements": "Si O O O O O Si O O O O O Si Si O Si O O O Si O O O Si O Si Si Si O O Si Si O Si Si Si O O O Si Si O Si O O Si O O O O O Si O Si O O O O Si O Si O Si O O O O O O O O O O O O O O O Hf Hf O O O O O Hf Hf Hf Hf O O O O O O O Hf O Hf Hf O Hf O Hf Hf O O O O O Hf O O O O O O Hf O O O Hf O O Hf Hf O Hf O O Hf O Hf Hf O Hf O O O O O O Hf Hf Ti O Ti O O Hg Ti O O O O O Ti O O O O Ti Ti Hg O O", "tags": "1101111100111111100001001000011101100010000010000010101010100010111001111112221212212121112122112122222122211121121221121211111222122122111222111111111111111111111111", "positions_angstrom": [[0.315, 1.569, 11.632], [2.411, 5.116, 13.324], [5.498, 1.942, 7.763], [5.595, 7.537, 11.645], [0.208, 2.911, 12.562], [3.623, 7.894, 9.801], [2.525, 6.791, 9.406], [5.872, 5.594, 15.949], [8.62, 5.064, 6.663], [3.021, 6.167, 7.969], [4.075, 1.32, 12.618], [8.953, 4.731, 13.711], [4.922, 8.469, 10.519], [9.371, 3.845, 12.42], [4.708, 5.149, 12.093], [7.14, 1.721, 15.357], [7.188, 5.489, 11.263], [2.45, 4.68, 5.76], [6.457, 4.384, 7.992], [3.416, 8.642, 6.224], [3.221, 0.674, 7.403], [8.424, 5.938, 9.063], [1.993, 8.897, 7.02], [6.089, 3.212, 6.941], [2.419, 5.264, 16.102], [8.752, 9.887, 7.285], [2.376, 6.126, 6.454], [6.188, 8.374, 7.775], [5.011, 3.895, 5.937], [3.88, 1.564, 9.874], [3.113, 4.905, 11.878], [4.131, 10.202, 12.878], [9.232, 0.253, 5.986], [8.649, 5.913, 10.648], [2.469, 5.995, 14.68], [0.744, 7.982, 7.547], [3.233, 3.182, 7.756], [9.786, 8.64, 7.458], [1.101, 7.518, 9.081], [7.53, 5.58, 7.779], [8.826, 3.444, 6.564], [0.48, 1.343, 7.603], [0.002, 1.269, 6.044], [3.533, 9.895, 5.194], [2.471, 5.794, 10.68], [3.462, 3.5, 6.156], [7.404, 2.807, 6.093], [4.726, 8.61, 7.157], [8.807, 0.345, 8.604], [3.287, 2.171, 5.25], [7.508, 0.754, 14.112], [3.953, 1.818, 8.305], [1.224, 7.094, 14.551], [2.821, 0.724, 5.797], [2.936, 3.394, 11.42], [9.991, 2.781, 5.637], [9.671, 4.768, 11.123], [9.069, 2.975, 8.106], [6.01, 6.08, 12.149], [6.768, 6.92, 7.357], [9.789, 1.638, 8.664], [0.836, 6.633, 6.616], [3.219, 1.83, 11.335], [7.237, 9.408, 7.111], [5.118, 9.813, 14.091], [10.308, 1.924, 10.131], [1.815, 1.039, 11.452], [3.229, 7.18, 5.543], [1.272, 0.677, 5.283], [9.24, 7.293, 11.2], [8.138, 2.827, 12.082], [6.068, 8.632, 9.371], [8.464, 5.286, 16.328], [1.379, 5.464, 19.311], [9.422, 1.68, 20.109], [10.45, 5.208, 23.732], [2.393, 5.214, 23.771], [7.961, 3.466, 21.963], [2.882, 1.748, 18.53], [1.245, -0.041, 23.352], [4.045, 8.779, 19.996], [10.487, 3.458, 21.774], [2.394, 8.708, 23.771], [3.828, 6.991, 18.059], [5.195, 5.22, 23.713], [10.847, 0.038, 19.726], [3.825, 8.713, 22.236], [10.806, 3.52, 19.629], [2.959, 5.012, 18.078], [9.449, 6.878, 18.2], [5.196, 1.719, 23.714], [1.379, 8.642, 19.58], [10.487, 6.96, 21.775], [5.236, 6.965, 21.754], [1.461, 1.738, 20.006], [6.635, 1.716, 19.886], [9.078, 5.216, 22.259], [5.718, 1.236, 15.983], [9.078, 1.716, 22.258], [1.245, 6.961, 23.353], [7.963, 6.968, 21.963], [6.486, -0.032, 23.346], [5.195, 8.717, 23.71], [2.893, 8.868, 18.166], [1.247, 3.46, 23.353], [2.707, -0.04, 21.953], [5.235, 3.463, 21.758], [1.685, 0.152, 18.022], [9.402, 5.219, 20.162], [4.064, 5.178, 19.985], [6.488, 3.467, 23.346], [9.437, 3.492, 18.268], [7.057, -0.097, 18.189], [7.635, 5.218, 23.776], [4.118, 1.678, 20.104], [2.71, 3.463, 21.956], [10.45, 8.716, 23.73], [8.024, 8.605, 18.394], [6.947, 3.486, 18.132], [2.397, 1.709, 23.771], [3.306, 9.396, 16.04], [6.488, 6.968, 23.343], [6.562, 8.647, 19.917], [1.185, 8.342, 16.883], [5.379, 6.943, 19.592], [8.084, 5.173, 18.485], [8.97, 8.746, 16.442], [3.826, 1.712, 22.239], [7.638, 1.719, 23.781], [7.959, -0.031, 21.964], [5.541, 3.47, 19.63], [7.635, 8.719, 23.777], [3.826, 5.215, 22.238], [5.591, -0.065, 19.652], [2.707, 6.963, 21.952], [9.077, 8.718, 22.257], [9.316, 8.736, 20.079], [8.33, 1.694, 16.405], [9.614, 0.052, 18.152], [5.234, -0.034, 21.758], [10.455, 1.71, 23.727], [10.486, -0.044, 21.772], [10.668, 7.012, 19.731], [8.133, 1.768, 18.412], [5.497, 7.056, 15.168], [3.75, 7.013, 14.6], [8.056, 1.057, 12.426], [9.81, 0.473, 12.255], [0.655, 10.1, 15.01], [10.093, 6.542, 15.838], [5.084, 10.038, 15.964], [7.14, 0.129, 11.228], [4.302, -0.007, 18.003], [6.004, 8.502, 16.22], [6.599, 5.221, 19.942], [4.196, 3.378, 18.072], [1.971, 8.905, 14.834], [6.857, 3.229, 14.78], [2.717, 9.514, 13.301], [6.895, 6.914, 18.181], [1.702, 3.328, 18.1], [7.466, 4.874, 14.877], [10.437, 9.708, 16.653], [8.217, 8.957, 11.116], [6.568, 6.311, 13.684], [4.498, 9.744, 11.367]]}, "run_times": ["melt and quench of 2 cells with the learned potential PET-MAD, 64 runs (166 atoms): 3,304 to 5,383 s each on 4 vCPUs (AMD EPYC, Intel Xeon).", "r²SCAN relaxation, 123 runs (166 atoms): 114 to 1,283 s each on 16 vCPUs (AMD EPYC, Intel Xeon).", "HSE06 single point, 4 runs (166 atoms): 434 to 530 s each on 16 vCPUs (AMD EPYC)."]}